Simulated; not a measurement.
{"series": "CH3C(O)O*, on the clean faces of conductors", "what_changes": "the face", "about": "These values are gathered from the members' own records, and the series may have further members that aren't given here. A pair of members is compared in the methods that have both. The methods disagree on it if two put it in opposite orders, each by more than any stated margin, and it's otherwise too close to tell if one is within that margin. Signs are counted likewise. A percentage is null where the mean size is within the margin. Agreement between methods doesn't show that they're right.", "quantities": [{"quantity": "the energy of 2 CH4(g) + 2 H2O(g) → CH3C(O)O* + 4.5 H2(g), in eV", "methods_and_checks": ["Plane-wave PAW DFT. rev-vdW-DF2 made the structures and vibrations, from starts that learned potentials proposed, and r²SCAN+rVV10, optB88-vdW and RPBE are single points on those structures. optB88-vdW is close kin to rev-vdW-DF2, so their agreement shows little, and RPBE has no dispersion, so it binds large fragments too weakly. A star marks what is adsorbed. Each fragment is alone in its cell on a clean face, where a film that grows is crowded and rough. Energies are electronic, with no zero-point energy unless they say so. Against 9 binding energies of H, O and small molecules on Ru, Rh and Ir, derived from measurements, the mean absolute error was 0.33 eV (29% of the mean size) in rev-vdW-DF2, 0.49 (43%) in r²SCAN+rVV10, 0.33 (29%) in optB88-vdW and 0.29 (25%) in RPBE. In rev-vdW-DF2, all of them were too strong. RPBE's error is mostly that of NH₃ and two alkanes, which it binds too weakly or not at all. In rev-vdW-DF2, 7 differences between them of over 0.2 eV (0.61 on average) were 25% off, and 100% had the right sign. So rev-vdW-DF2 missed our pass mark (0.2 eV and 25%, with differences under 50% off and 85% right in sign). Trends between faces are barely tested. No measured case had a halogen, a precursor or a large ligand, or was on Mo or a compound."], "members": [{"member": "Co(0001)", "rev-vdW-DF2": 1.31, "r²SCAN+rVV10": 1.5, "optB88-vdW": 1.14, "RPBE": 2.39}, {"member": "Cu(111)", "rev-vdW-DF2": 1.71, "r²SCAN+rVV10": 1.74, "optB88-vdW": 1.54, "RPBE": 2.7}, {"member": "Ir(100)", "rev-vdW-DF2": 1.22, "r²SCAN+rVV10": 1.32, "optB88-vdW": 1.08, "RPBE": 2.28}, {"member": "Ir(111)", "rev-vdW-DF2": 1.37, "r²SCAN+rVV10": 1.43, "optB88-vdW": 1.25, "RPBE": 2.5}, {"member": "Ir(211)", "rev-vdW-DF2": 0.71, "r²SCAN+rVV10": 0.77, "optB88-vdW": 0.59, "RPBE": 1.66}, {"member": "Mo(110)", "rev-vdW-DF2": 0.14, "r²SCAN+rVV10": 0.25, "optB88-vdW": 0.03, "RPBE": 1.58}, {"member": "Mo(111)", "rev-vdW-DF2": -0.02, "r²SCAN+rVV10": 0.03, "optB88-vdW": -0.19, "RPBE": 1.09}, {"member": "Mo(321)", "rev-vdW-DF2": -0.17, "r²SCAN+rVV10": -0.09, "optB88-vdW": -0.33, "RPBE": 0.74}, {"member": "Ni(111)", "rev-vdW-DF2": 1.43, "r²SCAN+rVV10": 1.36, "optB88-vdW": 1.24, "RPBE": 2.45}, {"member": "Pt(111)", "rev-vdW-DF2": 1.98, "r²SCAN+rVV10": 2.05, "optB88-vdW": 1.86, "RPBE": 3.09}, {"member": "Rh(100)", "rev-vdW-DF2": 1.31, "r²SCAN+rVV10": 1.42, "optB88-vdW": 1.16, "RPBE": 2.34}, {"member": "Rh(111)", "rev-vdW-DF2": 1.42, "r²SCAN+rVV10": 1.49, "optB88-vdW": 1.26, "RPBE": 2.5}, {"member": "Rh(211)", "rev-vdW-DF2": 1.01, "r²SCAN+rVV10": 1.11, "optB88-vdW": 0.87, "RPBE": 1.93}, {"member": "Ru(0001)", "rev-vdW-DF2": 0.95, "r²SCAN+rVV10": 1.04, "optB88-vdW": 0.81, "RPBE": 2.06}, {"member": "Ru(10-11)", "rev-vdW-DF2": 0.81, "r²SCAN+rVV10": 0.94, "optB88-vdW": 0.65, "RPBE": 1.83}, {"member": "Ru(10-15)", "rev-vdW-DF2": 0.33, "r²SCAN+rVV10": 0.41, "optB88-vdW": 0.19, "RPBE": 1.3}], "agreement": {"margin": 0.05, "all methods but RPBE": {"on_each_member's_sign": {"agree": 14, "disagree": 0, "too_close_to_tell": 2}, "on_each_pair's_order": {"agree": 110, "disagree": 4, "too_close_to_tell": 6}}, "all methods": {"on_each_member's_sign": {"agree": 13, "disagree": 2, "too_close_to_tell": 1}, "on_each_pair's_order": {"agree": 108, "disagree": 6, "too_close_to_tell": 6}}, "r²SCAN+rVV10 against rev-vdW-DF2": {"on_each_member's_sign": {"agree": 15, "disagree": 0, "too_close_to_tell": 1}, "on_each_pair's_order": {"agree": 110, "disagree": 4, "too_close_to_tell": 6}, "mean_difference": 0.0788, "mean_absolute_difference_as_percent_of_the_mean_size": 8.8, "mean_absolute_difference_in_changes_between_members_as_percent_of_their_mean_size": 7.8}, "optB88-vdW against rev-vdW-DF2": {"on_each_member's_sign": {"agree": 14, "disagree": 0, "too_close_to_tell": 2}, "on_each_pair's_order": {"agree": 116, "disagree": 0, "too_close_to_tell": 4}, "mean_difference": -0.147, "mean_absolute_difference_as_percent_of_the_mean_size": 14.9, "mean_absolute_difference_in_changes_between_members_as_percent_of_their_mean_size": 3.6}, "RPBE against rev-vdW-DF2": {"on_each_member's_sign": {"agree": 14, "disagree": 1, "too_close_to_tell": 1}, "on_each_pair's_order": {"agree": 114, "disagree": 2, "too_close_to_tell": 4}, "mean_difference": 1.06, "mean_absolute_difference_as_percent_of_the_mean_size": 106.5, "mean_absolute_difference_in_changes_between_members_as_percent_of_their_mean_size": 17.3}}}]}